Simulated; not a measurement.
{"formula": "Ni3PdO6", "space_group": "R3", "property": "magnetic ground state among collinear orders", "method": {"name": "r²SCAN+U (U = 2.4 eV on Ni)", "program": "dft", "known_error": "On oxides and halides with a U in our tests, it told rightly whether a magnet has a net moment or is an antiferromagnet in 158 of 184, missed measured ordered moments by 0.3 μB on average, and gave an order to 10 of 11 that really have none. Its competing phases and elements may have used one too. Put on one zero, their energies agreed within 0.13 meV per atom in nine of ten, but about one magnetic run in fifty ended in another state."}, "notes": ["The moments are spins alone, and a site's is that within a sphere whose radius is about 0.4 of its atom's shortest bond.", "A label such as Ni1 counts that element's sites, in the structure's order.", "In our tests on oxides of divalent Mn or Ni, the gap in r²SCAN with a U was mostly too narrow, by up to 1.8 eV."], "caution": "Some of these results are doubtful; see the notes after them.", "values": {"magnetic_order": "ferromagnetic", "kind_of_order_is_decided_in_this_method": true, "net_moment_μB_per_formula_unit": 4.0, "magnetisation_T": 0.48, "site_moments_μB": {"Ni1": 0.61, "Ni2": 1.61, "Ni3": 1.56}, "list_of_orders": [{"order": "parallel spins", "energy_meV_per_magnetic_atom": 0}, {"order": "spins opposed in all of the Ni1–Ni2 pairs at 2.68 Å, all of the Ni2–Ni3 pairs at 2.94 Å, none of the Ni1–Ni3 pairs at 3.55 Å and none at 3.77 Å", "energy_meV_per_magnetic_atom": 1.6}, {"order": "spins opposed in all of the Ni1–Ni2 pairs at 2.68 Å, none of the Ni2–Ni3 pairs at 2.94 Å, all of the Ni1–Ni3 pairs at 3.55 Å and none at 3.77 Å", "energy_meV_per_magnetic_atom": 11.3}]}, "structure": {"cell": {"a": 4.979, "c": 13.544}, "sites": [["Ni", "3a", 0, 0, 0], ["Ni", "3a", 0, 0, 0.1977], ["Ni", "3a", 0, 0, 0.4869], ["Pd", "3a", 0, 0, 0.6855], ["O", "9b", 0.0015, 0.2972, 0.0887], ["O", "9b", 0.0224, 0.6983, 0.5941]], "relaxed_in": "r²SCAN+U (U = 2.4 eV on Ni)", "starting_structure": "a calculated one from the Alexandria database"}, "ground_state": {"method": "r²SCAN+U", "program": "dft", "energy_above_hull_meV_per_atom": 27}, "notes_on_the_results": {"notes": ["By their coarse meshes of k-points, the list's energies can be several meV off.", "This is the lowest state found from 17 collinear starts. The list's distances and energies, per Ni, are from rougher runs with fewer k-points, on the structure relaxed from parallel spins. With the two compared states relaxed and with the full k-points, the best other state lies 1.2 meV per Ni higher. The gap depends on the magnetic order: on the k-points of the final runs in r²SCAN+U, an order with opposed spins at +1.2 meV per Ni has a gap about 0.3 eV wider than the given order's. The list leaves out further states, from +11.4 up.", "The electrons with a U may settle in several states, and this is the lowest that a search found in this cell."]}}